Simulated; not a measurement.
{"formula": "BiInO3", "space_group": "C2/c", "property": "orbital make-up of the electronic states", "method": {"name": "r²SCAN, with Löwdin's projections of the states", "program": "our DFT code", "known_error": "In our tests on 61 crystals, our DFT code and VASP agreed within 0.05 eV on a centre and 1 point on a share nine times in ten, but another choice of orbitals often changes a share by 10 to 60% of itself, and typically moves a centre by 0.1 eV, or by 0.3 for an early metal's d and 0.7 for a metal's p."}, "notes": ["Our DFT code projects the states on free atoms' orbitals, made orthogonal by Löwdin's method, and our own script averages over energy, so counts and shares are approximate.", "A shell's centre is the mean energy of the middle 80% of its filled states, over all its element's atoms, and its marks are the means around their 10% and 90% points. Its count includes its share of the bonds, so a formally empty shell has one too.", "What a shell has below the lowest energy that is counted, as in the 2s bands of N, O and F, is left out, so its count can be short.", "Energies are from the valence-band top, and states are counted down to −12 eV, or −17 for Bi 6s and In 5s. A shell may have gaps between its marks, so its centre is a mean and needn't be a level. Weight in a distant band can pull a mark far out, and the centre too.", "The shares of the highest filled and the lowest empty state are means over any states that are degenerate with them. Those within 0.3 eV can differ, since a flatter band nearby can outweigh that state.", "The rest of the states lies in shells that aren't named, such as most elements' outer s, or in no orbital, as between the atoms.", "These states are calculated without spin–orbit coupling, which would split Bi 6p and In 5p.", "The remaining notes are on the crystal's structure and ground state.", "With spin–orbit coupling a gap in r²SCAN is usually too narrow, so it needn't be nearer the real one than the gap without."], "values": {"filled_shells": {"Bi 6s": {"electrons_per_atom": 1.7, "centre_eV": -8.01, "lower_mark_eV": -9.1, "upper_mark_eV": -0.8}, "Bi 6p": {"electrons_per_atom": 1.4, "centre_eV": -2.91, "lower_mark_eV": -4.3, "upper_mark_eV": -1.0}, "In 5s": {"electrons_per_atom": 0.6, "centre_eV": -4.87, "lower_mark_eV": -6.3, "upper_mark_eV": -2.9}, "In 5p": {"electrons_per_atom": 0.7, "centre_eV": -3.19, "lower_mark_eV": -5.8, "upper_mark_eV": -1.4}, "O 2p": {"electrons_per_atom": 5.0, "centre_eV": -2.04, "lower_mark_eV": -4.7, "upper_mark_eV": -0.4}}, "shares_within_0.3_eV_of_the_valence_band_top_percent": {"O 2p": 82, "Bi 6s": 10, "Bi 6p": 5, "In 5p": 1, "the rest": 2}, "shares_within_0.3_eV_of_the_conduction_band_bottom_percent": {"Bi 6p": 58, "O 2p": 20, "In 5p": 5, "In 5s": 3, "Bi 6s": 1, "the rest": 14}, "shares_of_the_highest_filled_state_percent": {"O 2p": 81, "Bi 6s": 11, "Bi 6p": 5, "the rest": 2}, "shares_of_the_lowest_empty_state_percent": {"Bi 6p": 61, "O 2p": 20, "In 5p": 3, "In 5s": 2, "the rest": 14}}, "structure": {"cell": {"a": 10.071, "b": 5.975, "c": 10.284, "beta": 108.75}, "sites": [["Bi", "8f", 0.1358, 0.1796, 0.6345], ["In", "4c", 0.25, 0.25, 0], ["In", "4e", 0, 0.2477, 0.25], ["O", "8f", 0.0799, 0.1714, 0.081], ["O", "8f", 0.1489, 0.0361, 0.8307], ["O", "8f", 0.1651, 0.4586, 0.3674]], "relaxed_in": "r²SCAN", "starting_structure": "a calculated one from the Alexandria database"}, "ground_state": {"method": "r²SCAN", "program": "our DFT code", "energy_above_hull_meV_per_atom": 30, "magnetic_order": "none"}, "notes_on_the_results": {"notes": ["The remaining notes are on the crystal's structure and ground state.", "The crystal's relaxation began in space group Cc with 20 atoms in the primitive cell, and ended within 0.03 Å of the higher symmetry of space group C2/c.", "Without spin–orbit coupling, a wide gap in r²SCAN of an oxide of Bi is typically within about 10% of the measured edge of absorption."]}, "run_times": {"this_property": ["Our DFT code, r²SCAN single point with density of states (20 atoms, 75 k-points, 726-point k-mesh for the density of states): 50 s on 16 vCPUs (AMD EPYC)."]}}